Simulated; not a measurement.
{"formula": "Dy3BeCrS7", "space_group": "P6_3", "property": "phonon spectrum", "method": {"name": "harmonic phonons by finite displacements in r²SCAN", "program": "Our DFT code for the forces and phonopy 4.13 for the interpolation, with our own scripts for the force constants and sums", "known_error": "In our tests of r²SCAN on magnetic insulators, mostly with a U, the highest optical frequency at Γ, without any longitudinal shift, was typically 1% from the measured one and at worst 35% (17 crystals), and the entropy, which lacks the spins' part, up to 22% too low (4)."}, "notes": ["The force constants are from frozen waves at 4 distinct wavevectors, on a superlattice that is at least 12 Å across.", "The LO–TO splitting is from Born charges and ε∞ found by perturbation theory in our DFT code with PBEsol+U, on the crystal as relaxed in PBEsol+U, with a U of 2.8 eV on Cr, so the longitudinal modes and the highest frequency are less sure than the rest.", "The optical frequencies at Γ are without the shift of the longitudinal modes.", "The sums over the modes are given whether or not the crystal survives to each temperature, and leave out anharmonicity, thermal expansion and the spins' part.", "The sums also lack the part of the 4f electrons that are held in the core.", "An instability between the calculated wavevectors could be missed, as could a weak one to a uniform strain.", "The Debye temperature is that of a Debye spectrum with the same mean frequency, and can lie far from the usual one, which rests on the sound waves.", "The dispersion's lines are in the reciprocal axes of the conventional cell, and run from Γ up to the wave that doubles the primitive cell. A point with * is interpolated, which is least sure for the lowest branches, and can make a real mode imaginary. At ζ = 0 the longitudinal modes have their shift for that direction.", "Our tests of these vibrations against measurement had no crystal with a partly filled 4f shell in the core.", "The remaining notes are on the crystal's structure and ground state.", "Dy is calculated as trivalent, with its 4f electrons held in the core, so their moment and levels are left out. Its PAW file is pslibrary's, regenerated with an added f projector that was set by agreement with VASP.", "r²SCAN can choose the wrong magnetic order, or give one to a crystal that really has none."], "caution": "The crystal's structure or ground state is in some doubt; see the notes after the results.", "structure": {"cell": {"a": 9.552, "c": 6.016}, "sites": [["Dy", "6c", 0.1552, 0.3949, 0], ["Be", "2b", "1/3", "2/3", 0.4127], ["Cr", "2a", 0, 0, 0.3301], ["S", "2b", "1/3", "2/3", 0.7629], ["S", "6c", 0.096, 0.2275, 0.5863], ["S", "6c", 0.1005, 0.5785, 0.2788]], "relaxed_in": "r²SCAN", "starting_structure": "a calculated one from the Materials Project"}, "values": {"has_imaginary_modes": false, "highest_frequency_cm-1": 556, "optical_frequencies_at_gamma_cm-1": [55, 65, 73, 73, 80, 80, 82, 82, 90, 91, 91, 97, 107, 107, 132, 134, 134, 154, 167, 167, 168, 178, 178, 184, 189, 189, 197, 207, 219, 219, 221, 226, 226, 226, 234, 234, 240, 240, 245, 254, 254, 254, 254, 267, 267, 272, 275, 275, 288, 288, 296, 296, 301, 301, 304, 317, 324, 331, 334, 337, 348, 352, 352, 505, 505, 522, 522, 531, 542], "highest_longitudinal_frequency_at_gamma_cm-1": 546, "frequencies_at_zone_boundary_cm-1": {"M": [45, 45, 52, 54, 62, 66, 72, 75, 78, 81, 85, 87, 94, 94, 99, 100, 109, 112, 135, 138, 152, 166, 172, 177, 184, 187, 188, 191, 197, 200, 207, 208, 215, 215, 222, 230, 230, 235, 235, 241, 242, 242, 255, 257, 259, 259, 264, 265, 272, 276, 280, 282, 285, 291, 294, 302, 311, 323, 324, 331, 331, 334, 340, 340, 351, 352, 505, 516, 522, 524, 535, 539], "A": [58, 58, 62, 62, 63, 63, 70, 70, 74, 74, 98, 98, 101, 101, 109, 109, 122, 122, 140, 140, 148, 148, 166, 166, 172, 172, 178, 178, 182, 182, 215, 215, 221, 221, 227, 227, 236, 236, 237, 237, 238, 238, 259, 259, 259, 259, 264, 264, 272, 272, 298, 298, 302, 302, 306, 306, 316, 316, 317, 317, 322, 322, 339, 339, 349, 349, 514, 514, 514, 514, 556, 556], "L": [59, 59, 65, 65, 67, 67, 72, 72, 77, 77, 91, 91, 100, 100, 107, 107, 115, 115, 142, 142, 152, 152, 165, 165, 171, 171, 174, 174, 195, 195, 205, 205, 221, 221, 225, 225, 234, 234, 237, 237, 248, 248, 258, 258, 260, 260, 265, 265, 274, 274, 292, 292, 298, 298, 310, 310, 317, 317, 317, 317, 325, 325, 334, 334, 349, 349, 514, 514, 515, 515, 554, 554]}, "dispersion_cm-1": {"(ζ, 0, 0)": {"ζ = 0": [0, 0, 0, 55, 65, 73, 73, 80, 80, 82, 82, 90, 91, 93, 97, 107, 107, 132, 134, 140, 154, 167, 168, 178, 178, 184, 189, 189, 192, 197, 207, 219, 219, 221, 226, 226, 229, 234, 234, 240, 243, 245, 254, 254, 254, 254, 267, 272, 274, 275, 275, 288, 288, 296, 296, 301, 304, 316, 317, 324, 331, 334, 337, 348, 352, 353, 505, 516, 522, 522, 531, 542], "ζ = 1/4*": [27, 29, 41, 57, 63, 71, 72, 74, 76, 82, 84, 88, 92, 95, 100, 103, 104, 128, 135, 137, 155, 166, 170, 178, 182, 186, 189, 191, 194, 196, 207, 215, 216, 219, 223, 229, 232, 233, 235, 242, 242, 242, 254, 254, 257, 259, 264, 270, 272, 276, 277, 283, 287, 293, 295, 302, 308, 318, 321, 327, 332, 333, 338, 346, 352, 352, 505, 516, 522, 523, 533, 541], "ζ = 1/2": [45, 45, 52, 54, 62, 66, 72, 75, 78, 81, 85, 87, 94, 94, 99, 100, 109, 112, 135, 138, 152, 166, 172, 177, 184, 187, 188, 191, 197, 200, 207, 208, 215, 215, 222, 230, 230, 235, 235, 241, 242, 242, 255, 257, 259, 259, 264, 265, 272, 276, 280, 282, 285, 291, 294, 302, 311, 323, 324, 331, 331, 334, 340, 340, 351, 352, 505, 516, 522, 524, 535, 539]}, "(ζ, ζ, 0)": {"ζ = 0": [0, 0, 0, 55, 65, 73, 73, 80, 80, 82, 82, 90, 91, 93, 97, 107, 107, 132, 134, 140, 154, 167, 168, 178, 178, 184, 189, 189, 192, 197, 207, 219, 219, 221, 226, 226, 229, 234, 234, 240, 243, 245, 254, 254, 254, 254, 267, 272, 274, 275, 275, 288, 288, 296, 296, 301, 304, 316, 317, 324, 331, 334, 337, 348, 352, 353, 505, 516, 522, 522, 531, 542], "ζ = 1/3*": [46, 54, 54, 56, 61, 61, 69, 69, 80, 85, 85, 86, 96, 96, 96, 99, 115, 115, 121, 147, 147, 163, 172, 182, 182, 187, 187, 196, 197, 197, 204, 209, 217, 217, 217, 230, 230, 233, 233, 242, 242, 242, 257, 257, 260, 262, 262, 264, 273, 278, 278, 283, 283, 287, 302, 302, 309, 323, 328, 328, 333, 336, 339, 339, 351, 351, 507, 518, 518, 526, 537, 537], "ζ = 1/2": [45, 45, 52, 54, 62, 66, 72, 75, 78, 81, 85, 87, 94, 94, 99, 100, 109, 112, 135, 138, 152, 166, 172, 177, 184, 187, 188, 191, 197, 200, 207, 208, 215, 215, 222, 230, 230, 235, 235, 241, 242, 242, 255, 257, 259, 259, 264, 265, 272, 276, 280, 282, 285, 291, 294, 302, 311, 323, 324, 331, 331, 334, 340, 340, 351, 352, 505, 516, 522, 524, 535, 539]}, "(0, 0, ζ)": {"ζ = 0": [0, 0, 0, 55, 65, 73, 73, 80, 80, 82, 82, 90, 91, 91, 101, 107, 107, 132, 134, 134, 154, 167, 167, 171, 178, 178, 184, 189, 189, 207, 207, 219, 219, 221, 226, 226, 232, 234, 234, 240, 240, 245, 254, 254, 254, 254, 267, 267, 275, 275, 288, 288, 296, 296, 299, 301, 301, 304, 319, 324, 333, 334, 346, 348, 352, 352, 505, 505, 522, 522, 542, 546], "ζ = 1/4*": [37, 40, 58, 64, 66, 66, 71, 72, 77, 78, 80, 92, 94, 100, 106, 108, 123, 127, 131, 137, 144, 166, 169, 172, 173, 174, 175, 181, 183, 197, 210, 216, 222, 224, 225, 227, 233, 234, 234, 241, 242, 245, 253, 254, 258, 261, 263, 271, 271, 274, 288, 295, 298, 301, 302, 304, 305, 307, 315, 318, 333, 340, 340, 345, 347, 349, 508, 508, 520, 520, 549, 551], "ζ = 1/2": [58, 58, 62, 62, 63, 63, 70, 70, 74, 74, 98, 98, 101, 101, 109, 109, 122, 122, 140, 140, 148, 148, 166, 166, 172, 172, 178, 178, 182, 182, 215, 215, 221, 221, 227, 227, 236, 236, 237, 237, 238, 238, 259, 259, 259, 259, 264, 264, 272, 272, 298, 298, 302, 302, 306, 306, 316, 316, 317, 317, 322, 322, 339, 339, 349, 349, 514, 514, 514, 514, 556, 556]}}, "density_of_states": {"bin_width_cm-1": 40, "percent_of_modes": [1, 13, 11, 6, 12, 13, 15, 12, 10, 0, 0, 0, 4, 4]}, "mean_frequency_cm-1": 230, "mean_frequency_by_element_cm-1": {"Dy": 101, "Be": 480, "Cr": 232, "S": 250}, "debye_temperature_of_the_mean_frequency_K": 442, "widest_gap_cm-1": 152, "branch_groups": [{"branches": 66, "range_cm-1": [0, 353], "kinetic_energy_percent": {"S": 62, "Dy": 27}}, {"branches": 6, "range_cm-1": [505, 556], "kinetic_energy_percent": {"Be": 86, "S": 14}}], "zero_point_energy_meV_per_atom": 42.8, "vibrational_free_energy_meV_per_atom": {"50 K": 42, "100 K": 39, "200 K": 25, "298 K": 0, "600 K": -116, "1000 K": -328}, "vibrational_entropy_J_per_K_mol_atoms": {"50 K": 2.8, "100 K": 8.6, "200 K": 19.8, "298 K": 28.1, "600 K": 44.4, "1000 K": 56.9}, "isochoric_heat_capacity_J_per_K_mol_atoms": {"50 K": 5.2, "100 K": 12.2, "200 K": 19.5, "298 K": 22.1, "600 K": 24.2, "1000 K": 24.7}, "isochoric_specific_heat_at_298_K_J_per_g_K": 0.343, "mean_on_site_force_constant_N_per_m": {"Dy": 125, "Be": 129, "Cr": 186, "S": 129}, "rms_displacement_along_one_axis_at_298_K_Å": {"Dy": 0.088, "Be": 0.094, "Cr": 0.074, "S": 0.085}, "rms_displacement_along_one_axis_at_0_K_Å": {"Dy": 0.035, "Be": 0.068, "Cr": 0.041, "S": 0.05}, "rms_displacement_by_axis_at_298_K_Å": {"Dy": {"c": 0.088, "perpendicular to c": 0.088}, "Be": {"c": 0.087, "perpendicular to c": 0.098}, "Cr": {"c": 0.074, "perpendicular to c": 0.075}, "S": {"c": 0.082, "perpendicular to c": 0.087}}}, "ground_state": {"method": "r²SCAN", "program": "our DFT code", "energy_above_hull_meV_per_atom": 43, "magnetic_order_without_4f_moments": "antiferromagnetic"}, "notes_on_the_results": {"notes": ["The zone's boundary is listed only where a wave doubles the cell. The softest mode there has 77% of its kinetic energy on Dy and 18% on S, and moves the atoms mostly perpendicular to c. Dy moves furthest.", "The forces are those of its calculated antiferromagnetic order at 0 K.", "The remaining notes are on the crystal's structure and ground state.", "Without a U, the gap in r²SCAN of a compound with moments on an open d shell can be several times too narrow."]}, "run_times": {"this_property": ["Our DFT code, r²SCAN single point, 109 runs (spin-polarised): from 29 s (24 atoms, 72 k-points) to 3.5 min (48 atoms, 36 k-points) on 16 vCPUs, summing to 3.4 h.", "Our DFT code, PBEsol+U single point (24 atoms, 36 k-points, spin-polarised): 60 s on 4 vCPUs (AMD EPYC).", "Our DFT code, PBEsol+U single point (24 atoms, 112 k-points, spin-polarised): 37 s on 16 vCPUs (AMD EPYC).", "Our DFT code, PBEsol+U relaxation (24 atoms, 36 k-points, spin-polarised, 8 steps): 2.1 min on 16 vCPUs (AMD EPYC).", "Our DFT code, PBEsol+U single point with band energies, 3 runs (24 atoms, 112 k-points, spin-polarised): from 38 s (bands at 4 k-points) to 69 s (bands at 59 k-points) on 16 vCPUs (AMD EPYC), summing to 2.6 min.", "Our DFT code, PBEsol+U DFPT permittivity and Born charges with their ground state (24 atoms, 96 k-points, 288-point k-mesh for the field's response in a reduced basis, spin-polarised): 10 min on 32 vCPUs (AMD EPYC).", "phonopy, phonon spectrum and thermal properties from given force constants (24 atoms): 11 s on 4 vCPUs (Intel Xeon).", "phonopy, phonon density of states from given force constants (24 atoms): 4 s on 4 vCPUs (Intel Xeon).", "phonopy, phonon dispersion from given force constants (24 atoms): 2 s on 4 vCPUs (Intel Xeon).", "Together these used 61 vCPU-hours."]}}